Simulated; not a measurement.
{"formula": "C15H12BrNO2S", "space_group": "P-1", "property": "refractive index and optical absorption", "method": {"name": "r²SCAN+rVV10 by independent particles, moved to HSE06's gap, without excitons, local fields, phonons or spin–orbit coupling", "program": "dft", "known_error": "In our tests on three crystals of molecules or rare-gas atoms the refractive index was 6 to 9% too high, partly because their relaxed cells are denser than the measured ones."}, "notes": ["Local fields, which are strong in a molecule or a molecular ion, would lower the index most along its bonds, and can halve the birefringence, though they hardly changed a carbonate's.", "The onsets rest on HSE06's gap, which is too narrow in such crystals, and leave out excitons, which lower a real edge and so take back much of that error, or reverse it. In our two tests, that gap lay 0.3 and 0.4 eV above the measured edge of absorption.", "Coordinates of k are in the reciprocal axes of the conventional cell.", "The remaining notes are on the crystal's structure and ground state.", "In a crystal of molecules, the gap in r²SCAN+rVV10 was typically 35 to 45% narrower than by G₀W₀ in our tests."], "structure": {"cell": {"a": 7.587, "b": 7.792, "c": 12.791, "alpha": 88.38, "beta": 86.61, "gamma": 62.69}, "sites": [["C", "2i", 0.0274, 0.1295, 0.1762], ["C", "2i", 0.0591, 0.2478, 0.1022], ["C", "2i", 0.0622, 0.689, 0.9819], ["C", "2i", 0.1178, 0.9296, 0.8325], ["C", "2i", 0.1365, 0.4549, 0.6403], ["C", "2i", 0.2136, 0.742, 0.9914], ["C", "2i", 0.2239, 0.249, 0.5971], ["C", "2i", 0.2392, 0.8642, 0.9166], ["C", "2i", 0.2659, 0.7472, 0.5201], ["C", "2i", 0.2939, 0.5076, 0.6698], ["C", "2i", 0.3393, 0.6725, 0.0806], ["C", "2i", 0.3504, 0.63, 0.6151], ["C", "2i", 0.3917, 0.3037, 0.8379], ["C", "2i", 0.4084, 0.4308, 0.7598], ["C", "2i", 0.4497, 0.5061, 0.2283], ["H", "2i", 0.0371, 0.6026, 0.0428], ["H", "2i", 0.0426, 0.5582, 0.5831], ["H", "2i", 0.0408, 0.4667, 0.71], ["H", "2i", 0.1059, 0.2086, 0.5866], ["H", "2i", 0.1358, 0.0271, 0.7761], ["H", "2i", 0.1563, 0.8947, 0.5409], ["H", "2i", 0.1767, 0.2884, 0.1094], ["H", "2i", 0.1928, 0.6834, 0.4754], ["H", "2i", 0.3026, 0.2365, 0.5211], ["H", "2i", 0.3268, 0.145, 0.651], ["H", "2i", 0.3513, 0.9117, 0.924], ["H", "2i", 0.3813, 0.7553, 0.4682], ["O", "2i", 0.281, 0.2313, 0.845], ["O", "2i", 0.4744, 0.7406, 0.0822], ["N", "2i", 0.3221, 0.5563, 0.1505], ["S", "2i", 0.4571, 0.3501, 0.3279], ["Br", "2i", 0.1908, 0.041, 0.2928]], "relaxed_in": "r²SCAN+rVV10", "starting_structure": "a measured one from the Crystallography Open Database"}, "values": {"refractive_index_at_long_wavelengths": 1.9, "electronic_permittivity": 3.68, "refractive_index_at_589_nm": 2.03, "refractive_index_at_589_nm_by_polarisation": {"at 57° from b": 1.57, "at 30° from a": 2.0, "at 32° from c": 2.5}, "birefringence_at_long_wavelengths": 0.659, "birefringence_at_589_nm": 0.924, "abbe_number": 6.4, "onset_of_direct_absorption_at_1_per_μm_eV": 2.97, "onset_above_band_gap_eV": 0.01, "onset_of_direct_absorption_at_10_per_μm_eV": 2.97, "direct_absorption_at_589_nm_per_μm": 0, "efficiency_of_an_ideal_solar_cell_0.5_μm_thick_by_direct_absorption_percent": 4.8}, "ground_state": {"method": "r²SCAN+rVV10", "program": "dft", "energy_above_hull_meV_per_atom": 233, "magnetic_order": "none"}, "notes_on_the_results": {"notes": ["Every transition is moved up by 0.62 eV, which makes the least direct gap 2.97 eV, as in HSE06. That is also its band gap, to within 0.02 eV.", "The transition across r²SCAN+rVV10's least direct gap, at the zone-boundary point k = (0.5, 0.5, 0.5), is allowed: its Kane energy 2|p|²/m is 1.52 eV, as a mean over polarisations.", "Some polarisation reaches 1 per μm at 2.97 eV, and each has done so by 4.01 eV. But they don't all reach it at once until 4.25 eV.", "Up to 10 eV, the mean ε₂, smoothed by 0.1 eV, has 6 peaks, of which the lowest in energy and the most prominent are 4.6 at 3.1 eV, 2.3 at 4.7 eV, 3.2 at 5.8 eV and 2.5 at 8.7 eV.", "The mean indices, the absorption, its onsets and the efficiency are from n and k averaged over the three principal polarisations, whose permittivities are the eigenvalues of the complex tensor. The electronic permittivity is the mean of those eigenvalues in the static limit, and so needn't be the mean index squared.", "Sunlight (AM1.5G) offers 2.1 mA/cm² above the band gap of 2.96 eV, of which a film 500 nm thick on a mirror, with no reflection at its front, absorbs 2.0. With only the radiative loss of a perfect absorber with that gap, a film's efficiency would be 4.8%.", "At photon energies where a polarisation has a negative ε₁ and an ε₂ under 0.05, it reflects light and hardly absorbs it, so its k counts as zero in the absorption, the onsets and the efficiency.", "The remaining notes are on the crystal's structure and ground state.", "Its volume ends 7% smaller than in the measured structure from which it began. The calculation leaves out thermal and zero-point expansion."]}, "run_times": {"this_property": ["HSE06 single point with band energies (64 atoms, 18 k-points, bands at 6 k-points): 54 s on 32 vCPUs (Intel Xeon).", "r²SCAN+rVV10 single point with independent-particle optics (64 atoms, 32 k-points, 8-point k-mesh for the optics, 261 bands, k·p interpolation between the k-points): 54 s on 16 vCPUs (Intel Xeon).", "r²SCAN+rVV10 single point with independent-particle optics (64 atoms, 32 k-points, 1 k-point for the optics, 84 empty bands): 58 s on 16 vCPUs (Intel Xeon).", "Together these used 59 vCPU-minutes."]}}